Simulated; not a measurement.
{"formula": "V4GaC3", "space_group": "P6_3/mmc", "property": "optical response and colour of a metal", "method": {"name": "r²SCAN", "program": "dft", "known_error": "In our tests on 21 metals, its reflectance near 633 nm missed the measured one by 4 percentage points in the median, but by 19 to 28 in copper, TiN and AuAl₂, and in an earlier test by 38 in VN."}, "notes": ["The spectrum is that of independent particles, without local fields or spin–orbit coupling. The free electrons' damping isn't calculated, but taken as 0.1 eV. The transitions between bands are smeared by 0.1 eV, and their lifetimes, which would smooth peaks and dips, are left out.", "A reflectance is a flat surface's at normal incidence, and the colour is that of its mirror reflection in daylight. They and ε are means over polarisations. The film is free-standing and has that mean ε, and the sunlight is AM1.5G. The sphere is far smaller than the wavelength, and a value for a range is a mean over photon energy.", "The lowest plasmon is taken as the first energy at which ε₁ rises through zero with an ε₂ under 2, or under 5 if that zero is sharp. The strongest peak of energy loss can lie far higher. Over 8 eV ε₁ often grazes zero, so the plasmon can be many eV wide, and another zero could have counted. Its energy hasn't been tested against measurement."], "structure": {"cell": {"a": 2.916, "c": 22.451}, "sites": [["V", "4e", 0, 0, 0.1557], ["V", "4f", "1/3", "2/3", 0.0549], ["Ga", "2c", "1/3", "2/3", 0.25], ["C", "2a", 0, 0, 0], ["C", "4f", "1/3", "2/3", 0.6088]], "relaxed_in": "r²SCAN", "starting_structure": "a calculated one, made by putting other elements into a structure from the Materials Project or the Crystallography Open Database and relaxing it with the learned potential PET-OMat"}, "values": {"unscreened_plasma_energy_of_free_electrons_eV": 2.58, "least_unscreened_plasma_energy_over_polarisations_eV": 1.45, "polarisation_of_plasmon_and_onset": "across c", "lowest_plasmon_eV": 13.21, "interband_onset_eV": null, "reflectance_percent": {"450 nm": 50, "550 nm": 53, "633 nm": 58, "650 nm": 58}, "permittivity_at_633_nm": {"ε1": 0.77, "ε2": 27}, "interband_ε2": {"0.5 eV": 20, "0.75 eV": 19, "1 eV": 33, "1.25 eV": 51, "1.5 eV": 45, "2 eV": 26, "3 eV": 18, "5 eV": 13}, "colour_CIELAB": {"L*": 79, "a*": 3, "b*": 4, "C*": 5}, "sunlight_absorbed_by_an_opaque_piece_percent": 42, "daylight_through_a_10_nm_film_percent": 21, "width_of_hyperbolic_range_eV": 0.0, "absorption_of_a_small_sphere_in_water_um2_per_um3": {"400 to 700 nm": 12, "700 to 1350 nm": 2.9}, "mean_interband_ε2_from_800_to_2500_nm": 34}, "ground_state": {"method": "r²SCAN", "program": "dft", "energy_above_hull_meV_per_atom": 0, "magnetic_order": "none"}, "notes_on_the_results": {"notes": ["The free electrons' plasma energy is 2.58 eV (3.0 across c and 1.4 along c). The plasmon is given for light polarised across c, where the crystal conducts best. That polarisation's ε₁ first rises through zero at 0.56 eV, but with an ε₂ of 20 that is too damped to count as a plasmon. The lowest zero that is sharp, or has little loss, is the plasmon at 13.21 eV.", "Up to 8 eV, the mean ε₂ of the transitions between bands has local peaks of 50 at 1.3 eV and 16 at 5.3 eV. For light polarised across c, the ε₂ of the transitions between bands is already over 1 at 0.3 eV, the lowest energy that is looked at, so no onset is given. A clear window, in which it stays under 1 just above the plasmon, is looked for only where the plasmon lies under 5 eV.", "At 633 nm, by axis, ε is 2.0 + 29i across c and −1.7 + 22i along c.", "The absorption of a small sphere of it in water has no strong, clear peak between 0.5 and 5 eV, but rises to 36 μm² per μm³ by 5 eV. The sphere's plasmon needs ε₁ near −3.5 and a small ε₂.", "From 1.55 eV to 2.02 eV, ε₁ is negative for one polarisation and positive for another, and that is the widest of several such stretches. But to count as hyperbolic it has to be larger in size than ε₂ in both, and no such range is 0.05 eV wide. Within that stretch it comes nearest at 1.96 eV, where ε is 2.0 + 29i across c and −1.7 + 22i along c."]}, "run_times": {"this_property": ["r²SCAN single point with independent-particle optics (16 atoms, 450 k-points, 96 empty bands): 23 min on 4 vCPUs (AMD EPYC)."]}}